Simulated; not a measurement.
{"formula": "NiPd(BO3)2", "space_group": "R-3", "property": "infrared spectrum", "method": {"name": "r²SCAN+U (U = 2.4 eV on Ni), from the harmonic vibrations at Γ and the Born charges, with those charges from Berry phases, and with the electronic permittivity in HSE06", "program": "dft", "known_error": "In our tests of r²SCAN on 200 measured infrared and Raman lines of 41 crystals, half of the frequencies were within 1.6% and nine in ten within 7%, soft ones worst, but no intensity was compared with a measurement; none of those tests was on a magnet."}, "notes": ["In our tests HSE06's electronic permittivity was 5% below the measured one in MnO, and 7 to 25% below PBEsol+U's in four oxides.", "By symmetry, the optical modes are 4Ag + 4Eg, seen in Raman spectra alone; and 5Au + 5Eu, seen in infrared spectra alone.", "Only a few kinds of bond are examined in naming a mode's motion, so it may also stretch others.", "The magnetic order has less symmetry than the atoms, and the modes are averaged over its domains, so any splitting that it causes is left out.", "The lines are at their harmonic, transverse frequencies. Stability away from Γ wasn't calculated. Intensities are areas, averaged over directions and for a mole of the formula as it's written. A relative one has the largest as 100, and is null where symmetry forbids the line. Brackets give the direction of the field that is absorbed. Only the main shares of the kinetic energy are given.", "The remaining notes are on the crystal's structure and ground state.", "In our tests on oxides of divalent Mn or Ni, the gap in r²SCAN with a U was mostly too narrow, by up to 1.8 eV.", "r²SCAN+U can choose the wrong magnetic order, or give one to a crystal that really has none."], "values": {"infrared_active_lines": 10, "strongest_line_cm-1": 1229, "its_intensity_km_per_mol": 6735, "total_intensity_km_per_mol": 8894, "highest_polar_longitudinal_frequency_cm-1": 1356, "lines": [{"frequency_cm-1": 236, "symmetry": "Au (∥ c)", "relative_intensity": 3, "raman_active": false, "kinetic_energy": "Ni 73%, O 20%"}, {"frequency_cm-1": 239, "symmetry": "Eu (⊥ c)", "relative_intensity": 1, "raman_active": false, "kinetic_energy": "Ni 65%, O 20%"}, {"frequency_cm-1": 264, "symmetry": "Eu (⊥ c)", "relative_intensity": 0, "raman_active": false, "kinetic_energy": "O 77%", "motion": "turns BO₃ groups"}, {"frequency_cm-1": 283, "symmetry": "Eg", "relative_intensity": null, "raman_active": true, "kinetic_energy": "O 88%", "motion": "shifts BO₃ groups"}, {"frequency_cm-1": 312, "symmetry": "Au (∥ c)", "relative_intensity": 0, "raman_active": false, "kinetic_energy": "O 57%, Pd 37%"}, {"frequency_cm-1": 350, "symmetry": "Ag", "relative_intensity": null, "raman_active": true, "kinetic_energy": "O 84%, B 16%", "motion": "shifts BO₃ groups"}, {"frequency_cm-1": 424, "symmetry": "Eg", "relative_intensity": null, "raman_active": true, "kinetic_energy": "O 91%", "motion": "turns BO₃ groups"}, {"frequency_cm-1": 463, "symmetry": "Eu (⊥ c)", "relative_intensity": 11, "raman_active": false, "kinetic_energy": "O 48%, Pd 33%"}, {"frequency_cm-1": 466, "symmetry": "Ag", "relative_intensity": null, "raman_active": true, "kinetic_energy": "O 75%, B 25%", "motion": "turns BO₃ groups"}, {"frequency_cm-1": 473, "symmetry": "Au (∥ c)", "relative_intensity": 1, "raman_active": false, "kinetic_energy": "O 48%, B 33%, Pd 19%", "motion": "stretches Pd–O and Ni–O"}, {"frequency_cm-1": 650, "symmetry": "Eg", "relative_intensity": null, "raman_active": true, "kinetic_energy": "O 93%", "motion": "bends BO₃ groups"}, {"frequency_cm-1": 683, "symmetry": "Eu (⊥ c)", "relative_intensity": 6, "raman_active": false, "kinetic_energy": "O 92%", "motion": "bends BO₃ groups"}, {"frequency_cm-1": 710, "symmetry": "Au (∥ c)", "relative_intensity": 8, "raman_active": false, "kinetic_energy": "B 56%, O 42%", "motion": "bends BO₃ groups"}, {"frequency_cm-1": 716, "symmetry": "Ag", "relative_intensity": null, "raman_active": true, "kinetic_energy": "B 58%, O 42%", "motion": "bends BO₃ groups"}, {"frequency_cm-1": 924, "symmetry": "Ag", "relative_intensity": null, "raman_active": true, "kinetic_energy": "O 100%", "motion": "stretches B–O symmetrically"}, {"frequency_cm-1": 954, "symmetry": "Au (∥ c)", "relative_intensity": 0, "raman_active": false, "kinetic_energy": "O 99%", "motion": "stretches B–O symmetrically"}, {"frequency_cm-1": 1229, "symmetry": "Eu (⊥ c)", "relative_intensity": 100, "raman_active": false, "kinetic_energy": "B 71%, O 29%", "motion": "stretches B–O antisymmetrically"}, {"frequency_cm-1": 1281, "symmetry": "Eg", "relative_intensity": null, "raman_active": true, "kinetic_energy": "B 72%, O 28%", "motion": "stretches B–O antisymmetrically"}]}, "structure": {"cell": {"a": 4.63, "c": 14.526}, "sites": [["Ni", "3a", 0, 0, 0], ["Pd", "3b", 0, 0, 0.5], ["B", "6c", 0, 0, 0.2454], ["O", "18f", 0.003, 0.298, 0.2477]], "relaxed_in": "r²SCAN+U (U = 2.4 eV on Ni)", "starting_structure": "a guess, made by putting other elements into another crystal's structure, and relaxing or resizing it with learned potentials"}, "ground_state": {"method": "r²SCAN+U", "program": "dft", "energy_above_hull_meV_per_atom": 0, "magnetic_order": "antiferromagnetic"}, "notes_on_the_results": {"notes": ["The Born charges, as means over directions and each element's atoms, are 2.33 for Ni, 3.12 for Pd, 2.36 for B and −1.70 for O. A line's dipole needn't follow from the mean Born charges, since their principal values run from 2.02 to 2.94 for Ni, from 0.74 to 3.17 for B and from −2.72 to −0.76 for O."]}, "run_times": {"this_property": ["r²SCAN+U finite-difference Γ-point phonons with their ground state (20 atoms, 90 k-points, spin-polarised): 18 min on 16 vCPUs (Intel Xeon).", "r²SCAN+U single point with Berry-phase polarisation, 31 runs (20 atoms, 168 k-points, spin-polarised): 23 to 83 s each on 16 vCPUs, summing to 27 min.", "HSE06 single point (20 atoms, 24 k-points, spin-polarised): 26 s on 16 vCPUs (Intel Xeon).", "HSE06 DFPT permittivity and Born charges with their ground state (20 atoms, 24 k-points, further k-points of its own for the field's response, spin-polarised): 17 min on 16 vCPUs (Intel Xeon).", "Together these used 17 vCPU-hours."]}}